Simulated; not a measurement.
{"formula": "Zr6NbIn5", "space_group": "Cmmm", "property": "electric field gradients and quadrupole couplings", "method": {"name": "r²SCAN", "program": "dft", "known_error": "In our tests on 74 crystals, 83 quadrupole couplings of various elements lay typically 10% from the measured ones, and within 25% four times in five, though small ones can be far off."}, "notes": ["The gradients are for atoms at rest. Vzz is the tensor's principal value of largest size. A coupling is the size of eQVzz/h, for the isotope's tabulated quadrupole moment Q (Stone, IAEA, INDC(NDS)-0833, 2021). A site's number counts its element's sites in the structure's order.", "Spin–orbit coupling is left out, which can move the gradients at and beside In. In our tests it moved some heavy elements' by next to nothing, and Bi's in Bi₂Se₃ by over half."], "caution": "Some of these results are doubtful; see the notes after them.", "structure": {"cell": {"a": 4.506, "b": 13.87, "c": 8.351}, "sites": [["Zr", "4k", 0, 0, 0.2416], ["Zr", "8n", 0, 0.3343, 0.2417], ["Nb", "2b", 0.5, 0, 0], ["In", "2c", 0.5, 0, 0.5], ["In", "4i", 0, 0.1603, 0], ["In", "4j", 0, 0.1686, 0.5]], "relaxed_in": "r²SCAN", "starting_structure": "a calculated one from the Alexandria database"}, "values": {"sites": {"Zr1": {"Vzz_1e21_V_per_m2": -5.48, "asymmetry": 0.82, "isotope": "91Zr", "quadrupole_coupling_size_MHz": 23.3, "highest_NQR_line_MHz": 6.36}, "Zr2": {"Vzz_1e21_V_per_m2": 4.58, "asymmetry": 0.61, "isotope": "91Zr", "quadrupole_coupling_size_MHz": 19.5, "highest_NQR_line_MHz": 5.5}, "Nb": {"Vzz_1e21_V_per_m2": -5.64, "asymmetry": 0.53, "isotope": "93Nb", "quadrupole_coupling_size_MHz": 43.7, "highest_NQR_line_MHz": 7.11}, "In1": {"Vzz_1e21_V_per_m2": -8.84, "asymmetry": 0.23, "Vzz_axis": "along c", "isotope": "115In", "quadrupole_coupling_size_MHz": 165, "highest_NQR_line_MHz": 27.4}, "In2": {"Vzz_1e21_V_per_m2": -5.07, "asymmetry": 0.8, "Vzz_axis": "along c", "isotope": "115In", "quadrupole_coupling_size_MHz": 94.7, "highest_NQR_line_MHz": 14.9}, "In3": {"Vzz_1e21_V_per_m2": -11.1, "asymmetry": 0.15, "Vzz_axis": "along c", "isotope": "115In", "quadrupole_coupling_size_MHz": 208, "highest_NQR_line_MHz": 34.6}}}, "ground_state": {"method": "r²SCAN", "program": "dft", "energy_above_hull_meV_per_atom": 32, "magnetic_order": "none"}, "notes_on_the_results": {"notes": ["By Löwdin's projections, In1's p orbital along the axis of Vzz holds 0.90 electrons, and the two across it 0.74 each on average; In2's p orbital along the axis of Vzz holds 0.89 electrons, and the two across it 0.81 each on average; In3's p orbital along the axis of Vzz holds 0.92 electrons, and the two across it 0.75 each on average. These counts move charge from anions to cations, so they compare only between sites with like neighbours, and to about 0.03 electron. In our tests an imbalance of under 0.2 electron followed the gradient poorly.", "At Zr1, Zr2 and Nb, a coarser mesh of k-points may change the gradient by up to a quarter, or by 0.04 × 10²¹ V/m² where it is small.", "Where the asymmetry is near 1, Vzz's sign and axis say little."]}, "run_times": {"this_property": ["r²SCAN single point with electric field gradients, 2 runs (12 atoms): 13 s (400 k-points) and 14 s (750 k-points) on 16 vCPUs (AMD EPYC).", "r²SCAN single point (12 atoms, 400 k-points): 15 s on 16 vCPUs (AMD EPYC).", "Together these used 11 vCPU-minutes."]}}